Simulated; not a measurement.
{"formula": "DyNiBi", "space_group": "F-43m", "property": "point defect", "of": {"defect": "Ni vacancy"}, "method": {"name": "r²SCAN supercell at one k-point, searched from several starting structures in PBEsol, corrected for its size, and set against HSE06's band edges", "program": "VASP 6.6.1, with our DFT code for the band edges and the permittivity, and pydefect 0.10.1 for the correction"}, "notes": ["Charges from +2 to −2 were calculated, in a supercell of 48 atoms whose images lie 11.1 Å apart. There, at one mean-value k-point, away from Γ, VASP relaxed ten defect structures with PBEsol, and then, with r²SCAN, the best at each charge that the defect held. A relaxation stops, often at its first step in the second functional, once it is predicted to gain under 4 meV more in the first or 8 meV in the second, and that gain is counted. One that runs out of steps may have up to 50 meV left. The size correction (after Kumagai and Oba) uses a static permittivity of 23.", "The remaining notes are on the crystal's structure and ground state.", "Dy is calculated as trivalent, with its 4f electrons held in the core, so their moment and levels are left out. Its PAW file is pslibrary's, regenerated with an added f projector that was set by agreement with VASP.", "Without spin–orbit coupling, the gap in r²SCAN of a compound of Pb, Bi or Po can be far wider than the real one, as it is in PbTe and Bi₂Te₃.", "The ground state's values with spin–orbit coupling are our DFT code's without it, plus the changes that VASP finds in r²SCAN, since our DFT code can't add it with our PAW files that hold 4f electrons in the core."], "caution": "The crystal's structure or ground state is in some doubt; see the notes after the results.", "values": {"host_band_gap_eV": 0.31, "stable_charges": [0], "transition_levels": [], "formation_energy_with_fermi_level_at_valence_band_top_eV": {"0": 0.29}, "formation_energy_with_fermi_level_in_mid_gap_eV": 0.29, "growth_for_these_energies": {"favours_the_defect": "most", "chemical_potentials_from_elements_at_0_K_eV": {"Ni": -0.11}, "in_equilibrium_with": ["solid DyBi from the Materials Project"]}, "opposite_growth": {"chemical_potentials_from_elements_at_0_K_eV": {"Ni": 0.0}, "in_equilibrium_with": ["elemental Ni"], "adds_to_formation_energy_eV": 0.11}}, "structure": {"cell": {"a": 6.428}, "sites": [["Dy", "4a", 0, 0, 0], ["Ni", "4c", 0.25, 0.25, 0.25], ["Bi", "4b", 0.5, 0.5, 0.5]], "relaxed_in": "r²SCAN", "starting_structure": "a calculated one from the Materials Project"}, "ground_state": {"method": "r²SCAN", "program": "our DFT code", "energy_above_hull_meV_per_atom": 0, "magnetic_order_without_4f_moments": "none"}, "notes_on_the_results": {"notes": ["Aligned by the mean electrostatic potential, HSE06's valence-band top lies 0.09 eV below r²SCAN's, and its conduction-band bottom 0.08 eV below r²SCAN's, whose gap is 0.30 eV with the supercell's settings. These values leave out spin–orbit coupling, which narrows the ground state's gap by 0.06 eV. The 4f electrons of Dy are held in the core, so any band edge, level or trapping that they would bring is left out. Unless it is said below, a deep level stays put while those edges move, so its depth changes by that edge's shift.", "The defect is neutral at every Fermi level, with no level in the gap.", "At a charge of 0, its 4 nearest Dy (at first 2.78 Å away) move about 0.1 Å inwards, and its 4 nearest Bi (at first 2.78 Å away) move about 0.05 Å outwards.", "The remaining notes are on the crystal's structure and ground state.", "The ground state's band edges weren't searched for again with spin–orbit coupling, so its gap with that may be too wide."], "on_the_method": {"known_error": "This sort of defect wasn't checked systematically, but donors' levels deeper than 0.1 eV were 0.4 eV from measured ones on average, and anion vacancies' 0.6 eV; formation energies were 0.5 eV off for Schottky and Frenkel pairs, nearly all in halides, and a like calculation of neutral oxygen vacancies was 0.8 eV off."}}, "run_times": {"this_property": ["Our DFT code, r²SCAN single point (3 atoms, 5×5×5 k-mesh): 4 s on 4 vCPUs (AMD EPYC).", "Our DFT code, HSE06 single point (3 atoms, 6×6×6 k-mesh): 25 s on 16 vCPUs (AMD EPYC).", "Our DFT code, r²SCAN single point with band energies (3 atoms, 7×7×7 k-mesh, bands at 4 k-points): 6 s on 4 vCPUs (AMD EPYC).", "Our DFT code, r²SCAN DFPT Γ-point phonons, permittivity and Born charges with their ground state (3 atoms, 7×7×7 k-mesh, 10×10×10 non-uniform k-mesh for the field's response in a reduced basis): 2.0 min on 4 vCPUs (AMD EPYC).", "pydefect, finite-size charge corrections, 8 runs: 2 to 3 s each on 4 vCPUs (AMD EPYC), summing to 19 s.", "Its runs, timed or not, include those on the perfect crystal, and any on an element, but not those behind its hull of competing phases."]}}